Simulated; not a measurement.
{"series": "Ions by the loss of Cl from ZrCp₃₋ₙClₙ, in the gas", "what_changes": "the number of Cp ligands that Cl replaces, n", "about": "These values are gathered from the members' own records, and the series may have further members that aren't given here. A pair of members is compared in the methods that have both. The methods disagree on it if two put it in opposite orders, each by more than any stated margin, and it's otherwise too close to tell if one is within that margin. Signs are counted likewise. A percentage is null where the mean size is within the margin. Agreement between methods doesn't show that they're right.", "quantities": [{"quantity": "the threshold at 0 K of dissociative attachment, with the electron on what is lost, in eV", "methods_and_checks": ["A threshold is the least energy that an electron has to bring for the parts at rest, with no barrier or resonance calculated, and a negative one means that the step gives out energy. Single points in PySCF, in a triple-zeta basis with diffuse functions (quadruple zeta for CCSD(T)), on ωB97X-D3(BJ) structures, with a shared spin–orbit shift and, unless the value is vertical, zero-point energy. A member may never have been made. Each ion has the lowest form that any start reached. Other isomers weren't searched for, and may lie lower. Thresholds of attachment aren't checked against measurements."], "members": [{"member": "e⁻ + ZrCp2Cl → ZrCp2 + Cl⁻", "ωB97M-V": 1.69, "PBE0-D3(BJ)": 1.64, "r²SCAN-D4": 1.64, "B2GP-PLYP-D3(BJ)": 1.82}, {"member": "e⁻ + ZrCpCl2 → ZrCpCl + Cl⁻", "ωB97M-V": 1.59, "PBE0-D3(BJ)": 1.54, "r²SCAN-D4": 1.54, "B2GP-PLYP-D3(BJ)": 1.66, "CCSD(T)": 1.62}, {"member": "e⁻ + ZrCl3 → ZrCl2 + Cl⁻", "ωB97M-V": 1.68, "PBE0-D3(BJ)": 1.69, "r²SCAN-D4": 1.72, "B2GP-PLYP-D3(BJ)": 1.78, "CCSD(T)": 1.76}], "agreement": {"margin": 0.05, "all methods": {"on_each_member's_sign": {"agree": 3, "disagree": 0}, "on_each_pair's_order": {"agree": 2, "disagree": 0, "too_close_to_tell": 1}}, "PBE0-D3(BJ) against ωB97M-V": {"on_each_member's_sign": {"agree": 3, "disagree": 0}, "on_each_pair's_order": {"agree": 2, "disagree": 0, "too_close_to_tell": 1}, "mean_difference": -0.03, "mean_absolute_difference_as_percent_of_the_mean_size": 2.2, "mean_absolute_difference_in_changes_between_members_as_percent_of_their_mean_size": 60.0}, "r²SCAN-D4 against ωB97M-V": {"on_each_member's_sign": {"agree": 3, "disagree": 0}, "on_each_pair's_order": {"agree": 2, "disagree": 0, "too_close_to_tell": 1}, "mean_difference": -0.02, "mean_absolute_difference_as_percent_of_the_mean_size": 2.8, "mean_absolute_difference_in_changes_between_members_as_percent_of_their_mean_size": 90.0}, "B2GP-PLYP-D3(BJ) against ωB97M-V": {"on_each_member's_sign": {"agree": 3, "disagree": 0}, "on_each_pair's_order": {"agree": 2, "disagree": 0, "too_close_to_tell": 1}, "mean_difference": 0.1, "mean_absolute_difference_as_percent_of_the_mean_size": 6.0, "mean_absolute_difference_in_changes_between_members_as_percent_of_their_mean_size": 60.0}, "CCSD(T) against ωB97M-V": {"on_each_member's_sign": {"agree": 2, "disagree": 0}, "on_each_pair's_order": {"agree": 1, "disagree": 0}, "mean_difference": 0.055, "mean_absolute_difference_as_percent_of_the_mean_size": 3.4, "mean_absolute_difference_in_changes_between_members_as_percent_of_their_mean_size": 55.6}}}, {"quantity": "the threshold at 0 K of dissociative ionisation, in eV", "methods_and_checks": ["A threshold is the least energy that an electron has to bring for the parts at rest, with no barrier or resonance calculated, and a negative one means that the step gives out energy. Single points in PySCF, in a triple-zeta basis with diffuse functions (quadruple zeta for CCSD(T)), on ωB97X-D3(BJ) structures, with a shared spin–orbit shift and, unless the value is vertical, zero-point energy. A member may never have been made. Each ion has the lowest form that any start reached. Other isomers weren't searched for, and may lie lower. The check that follows covers only the members that are marked as within it. On 16 measured thresholds of dissociative ionisation (of halomethanes, three hydrides and three carbonyls), ωB97M-V is off by a mean of 0.25 eV (2.1%), which passes the limit of 3% that was set beforehand, as do its trends."], "members": [{"member": "e⁻ + ZrCp2Cl → ZrCp2⁺ + Cl + 2 e⁻", "ωB97M-V": 10.47, "PBE0-D3(BJ)": 10.4, "r²SCAN-D4": 10.53, "B2GP-PLYP-D3(BJ)": 10.52}, {"member": "e⁻ + ZrCpCl2 → ZrCpCl⁺ + Cl + 2 e⁻", "ωB97M-V": 11.38, "PBE0-D3(BJ)": 11.37, "r²SCAN-D4": 11.53, "B2GP-PLYP-D3(BJ)": 11.48, "CCSD(T)": 11.54}, {"member": "e⁻ + ZrCl3 → ZrCl2⁺ + Cl + 2 e⁻", "ωB97M-V": 12.47, "PBE0-D3(BJ)": 12.44, "r²SCAN-D4": 12.49, "B2GP-PLYP-D3(BJ)": 12.52, "CCSD(T)": 12.54}], "agreement": {"margin": 0.05, "all methods": {"on_each_member's_sign": {"agree": 3, "disagree": 0}, "on_each_pair's_order": {"agree": 3, "disagree": 0}}, "PBE0-D3(BJ) against ωB97M-V": {"on_each_member's_sign": {"agree": 3, "disagree": 0}, "on_each_pair's_order": {"agree": 3, "disagree": 0}, "mean_difference": -0.0367, "mean_absolute_difference_as_percent_of_the_mean_size": 0.3, "mean_absolute_difference_in_changes_between_members_as_percent_of_their_mean_size": 3.0}, "r²SCAN-D4 against ωB97M-V": {"on_each_member's_sign": {"agree": 3, "disagree": 0}, "on_each_pair's_order": {"agree": 3, "disagree": 0}, "mean_difference": 0.0767, "mean_absolute_difference_as_percent_of_the_mean_size": 0.7, "mean_absolute_difference_in_changes_between_members_as_percent_of_their_mean_size": 6.5}, "B2GP-PLYP-D3(BJ) against ωB97M-V": {"on_each_member's_sign": {"agree": 3, "disagree": 0}, "on_each_pair's_order": {"agree": 3, "disagree": 0}, "mean_difference": 0.0667, "mean_absolute_difference_as_percent_of_the_mean_size": 0.6, "mean_absolute_difference_in_changes_between_members_as_percent_of_their_mean_size": 2.5}, "CCSD(T) against ωB97M-V": {"on_each_member's_sign": {"agree": 2, "disagree": 0}, "on_each_pair's_order": {"agree": 1, "disagree": 0}, "mean_difference": 0.115, "mean_absolute_difference_as_percent_of_the_mean_size": 1.0, "mean_absolute_difference_in_changes_between_members_as_percent_of_their_mean_size": 8.3}}}, {"quantity": "the threshold at 0 K of dissociative attachment, with the electron on what remains, in eV", "methods_and_checks": ["A threshold is the least energy that an electron has to bring for the parts at rest, with no barrier or resonance calculated, and a negative one means that the step gives out energy. Single points in PySCF, in a triple-zeta basis with diffuse functions (quadruple zeta for CCSD(T)), on ωB97X-D3(BJ) structures, with a shared spin–orbit shift and, unless the value is vertical, zero-point energy. A member may never have been made. Each ion has the lowest form that any start reached. Other isomers weren't searched for, and may lie lower. Thresholds of attachment aren't checked against measurements."], "members": [{"member": "e⁻ + ZrCp2Cl → ZrCp2⁻ + Cl", "ωB97M-V": 5.01, "PBE0-D3(BJ)": 4.72, "r²SCAN-D4": 4.69, "B2GP-PLYP-D3(BJ)": 4.96}, {"member": "e⁻ + ZrCpCl2 → ZrCpCl⁻ + Cl", "note": "The methods disagree on the spin of ZrCpCl⁻: the doublet is lower in ωB97M-V, by up to 0.03 eV. The relaxed ZrCpCl⁻ is taken as the quartet in every method.", "ωB97M-V": 4.49, "PBE0-D3(BJ)": 4.21, "r²SCAN-D4": 4.21, "B2GP-PLYP-D3(BJ)": 4.45, "CCSD(T)": 4.36}, {"member": "e⁻ + ZrCl3 → ZrCl2⁻ + Cl", "ωB97M-V": 3.72, "PBE0-D3(BJ)": 3.95, "r²SCAN-D4": 3.96, "B2GP-PLYP-D3(BJ)": 3.82, "CCSD(T)": 3.7}], "agreement": {"margin": 0.05, "all methods": {"on_each_member's_sign": {"agree": 3, "disagree": 0}, "on_each_pair's_order": {"agree": 3, "disagree": 0}}, "PBE0-D3(BJ) against ωB97M-V": {"on_each_member's_sign": {"agree": 3, "disagree": 0}, "on_each_pair's_order": {"agree": 3, "disagree": 0}, "mean_difference": -0.113, "mean_absolute_difference_as_percent_of_the_mean_size": 6.1, "mean_absolute_difference_in_changes_between_members_as_percent_of_their_mean_size": 40.3}, "r²SCAN-D4 against ωB97M-V": {"on_each_member's_sign": {"agree": 3, "disagree": 0}, "on_each_pair's_order": {"agree": 3, "disagree": 0}, "mean_difference": -0.12, "mean_absolute_difference_as_percent_of_the_mean_size": 6.4, "mean_absolute_difference_in_changes_between_members_as_percent_of_their_mean_size": 43.4}, "B2GP-PLYP-D3(BJ) against ωB97M-V": {"on_each_member's_sign": {"agree": 3, "disagree": 0}, "on_each_pair's_order": {"agree": 3, "disagree": 0}, "mean_difference": 0.00333, "mean_absolute_difference_as_percent_of_the_mean_size": 1.4, "mean_absolute_difference_in_changes_between_members_as_percent_of_their_mean_size": 11.6}, "CCSD(T) against ωB97M-V": {"on_each_member's_sign": {"agree": 2, "disagree": 0}, "on_each_pair's_order": {"agree": 1, "disagree": 0}, "mean_difference": -0.075, "mean_absolute_difference_as_percent_of_the_mean_size": 1.8, "mean_absolute_difference_in_changes_between_members_as_percent_of_their_mean_size": 14.3}}}]}